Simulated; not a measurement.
{"formula": "Bi3AsTe3", "space_group": "P2_1/m", "property": "orbital make-up of the electronic states", "method": {"name": "r²SCAN+rVV10, with Löwdin's projections of the states", "program": "our DFT code", "known_error": "In our tests on 61 crystals, our DFT code and VASP agreed within 0.05 eV on a centre and 1 point on a share nine times in ten, but another choice of orbitals often changes a share by 10 to 60% of itself, and typically moves a centre by 0.1 eV, or by 0.3 for an early metal's d and 0.7 for a metal's p."}, "notes": ["Our DFT code projects the states on free atoms' orbitals, made orthogonal by Löwdin's method, and our own script averages over energy, so counts and shares are approximate.", "A shell's centre is the mean energy of the middle 80% of its filled states, over all its element's atoms, and its marks are the means around their 10% and 90% points. Its count includes its share of the bonds, so a formally empty shell has one too.", "Energies are from the valence-band top, and states are counted down to −17 eV. A shell may have gaps between its marks, so its centre is a mean and needn't be a level. Weight in a distant band can pull a mark far out, and the centre too.", "The shares of the highest filled and the lowest empty state are means over any states that are degenerate with them. Those within 0.3 eV can differ, since a flatter band nearby can outweigh that state.", "The rest of the states lies in shells that aren't named, such as most elements' outer s, or in no orbital, as between the atoms.", "These states are calculated without spin–orbit coupling, which would split Bi 6p and Te 5p, and could mix or swap the make-up of the band edges.", "The remaining notes are on the crystal's structure and ground state.", "Without spin–orbit coupling, the gap in r²SCAN+rVV10 of a compound of Pb, Bi or Po can be far wider than the real one, as it is in PbTe and Bi₂Te₃.", "With spin–orbit coupling a gap in r²SCAN+rVV10 is usually too narrow, so it needn't be nearer the real one than the gap without."], "caution": "The crystal's structure or ground state is in some doubt; see the notes after the results.", "values": {"filled_shells": {"Bi 6s": {"electrons_per_atom": 1.9, "centre_eV": -10.81, "lower_mark_eV": -12.9, "upper_mark_eV": -4.8}, "Bi 6p": {"electrons_per_atom": 2.6, "centre_eV": -3.56, "lower_mark_eV": null, "upper_mark_eV": -1.4}, "As 4s": {"electrons_per_atom": 1.8, "centre_eV": -10.46, "lower_mark_eV": -13.0, "upper_mark_eV": -6.3}, "As 4p": {"electrons_per_atom": 3.7, "centre_eV": -2.59, "lower_mark_eV": -6.9, "upper_mark_eV": -0.7}, "Te 5s": {"electrons_per_atom": 1.9, "centre_eV": -10.55, "lower_mark_eV": -12.4, "upper_mark_eV": -7.3}, "Te 5p": {"electrons_per_atom": 4.3, "centre_eV": -2.04, "lower_mark_eV": -4.8, "upper_mark_eV": -0.5}}, "shares_within_0.3_eV_of_the_valence_band_top_percent": {"Te 5p": 75, "As 4p": 9, "Bi 6s": 8, "Bi 6p": 5, "the rest": 2}, "shares_within_0.3_eV_of_the_conduction_band_bottom_percent": {"Bi 6p": 67, "Te 5p": 16, "As 4s": 6, "Te 5s": 4, "As 4p": 2, "Bi 6s": 1, "the rest": 3}, "shares_of_the_highest_filled_state_percent": {"Te 5p": 81, "Bi 6s": 11, "As 4p": 4, "Bi 6p": 1, "the rest": 3}, "shares_of_the_lowest_empty_state_percent": {"Bi 6p": 66, "As 4s": 12, "Te 5p": 10, "Te 5s": 7, "As 4p": 1, "Bi 6s": 1, "the rest": 4}}, "structure": {"cell": {"a": 8.811, "b": 4.335, "c": 12.25, "beta": 90.6}, "sites": [["Bi", "2e", 0.0887, 0.25, 0.372], ["Bi", "2e", 0.1245, 0.25, 0.8703], ["Bi", "2e", 0.6139, 0.25, 0.3596], ["As", "2e", 0.1251, 0.25, 0.6265], ["Te", "2e", 0.1377, 0.25, 0.1291], ["Te", "2e", 0.6235, 0.25, 0.1186], ["Te", "2e", 0.6249, 0.25, 0.6332]], "relaxed_in": "r²SCAN+rVV10", "starting_structure": "a calculated one from the Alexandria database"}, "ground_state": {"method": "r²SCAN+rVV10", "program": "our DFT code", "energy_above_hull_meV_per_atom": 73, "magnetic_order": "none"}, "notes_on_the_results": {"notes": ["Part of Bi 6p lies far down, among the s bands, which pull its lower mark down to −9.3 eV, so that isn't given as a value.", "The remaining notes are on the crystal's structure and ground state.", "The crystal's strongest bonds, judged by their lengths, formed layers before its relaxation, and now form a three-dimensional network."]}, "run_times": {"this_property": ["Our DFT code, r²SCAN+rVV10 single point with density of states (14 atoms, 84 k-points, 455-point k-mesh for the density of states): 40 s on 16 vCPUs (AMD EPYC)."]}}